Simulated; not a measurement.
{"formula": "Hf4AgIn5", "space_group": "P4/mmm", "property": "orbital make-up of the electronic states", "method": {"name": "r²SCAN, with Löwdin's projections of the states", "program": "our DFT code", "known_error": "In our tests on 61 crystals, our DFT code and VASP agreed within 0.05 eV on a centre and 1 point on a share nine times in ten, but another choice of orbitals often changes a share by 10 to 60% of itself, and typically moves a centre by 0.1 eV, or by 0.3 for an early metal's d and 0.7 for a metal's p."}, "notes": ["Our DFT code projects the states on free atoms' orbitals, made orthogonal by Löwdin's method, and our own script averages over energy, so counts and shares are approximate.", "A shell's centre is the mean energy of the middle 80% of its filled states, over all its element's atoms, and its marks are the means around their 10% and 90% points. Its count includes its share of the bonds, so a formally empty shell has one too.", "Energies are from the Fermi level, and states are counted down to −12 eV, or −17 for Hf 5d, In 5s and In 5p. A shell may have gaps between its marks, so its centre is a mean and needn't be a level. Weight in a distant band can pull a mark far out, and the centre too.", "Densities of states are of both spins, and are converged to about 5%, except beside narrow peaks and in dips. Those at the Fermi level are averaged over about 0.1 eV, so beside a steep edge they take in its tail.", "The rest of the states lies in shells that aren't named, such as most elements' outer s, or in no orbital, as between the atoms. Most metals' empty p shells aren't projected on, so their neighbours' counts and shares take in part of that weight.", "These states are calculated without spin–orbit coupling, which would split Hf 5d and In 5p."], "structure": {"cell": {"a": 3.119, "c": 21.61}, "sites": [["Hf", "2g", 0, 0, 0.194], ["Hf", "2g", 0, 0, 0.3979], ["Ag", "1a", 0, 0, 0], ["In", "1d", 0.5, 0.5, 0.5], ["In", "2h", 0.5, 0.5, 0.0937], ["In", "2h", 0.5, 0.5, 0.2963]], "relaxed_in": "r²SCAN", "starting_structure": "a calculated one from the Alexandria database"}, "values": {"filled_shells": {"Hf 5d": {"electrons_per_atom": 3.1, "centre_eV": -1.85, "lower_mark_eV": -5.3, "upper_mark_eV": -0.3}, "Ag 4d": {"electrons_per_atom": 9.8, "centre_eV": -5.54, "lower_mark_eV": -6.5, "upper_mark_eV": -4.6}, "In 5s": {"electrons_per_atom": 1.0, "centre_eV": -6.43, "lower_mark_eV": -9.0, "upper_mark_eV": -2.8}, "In 5p": {"electrons_per_atom": 2.3, "centre_eV": -3.35, "lower_mark_eV": -7.4, "upper_mark_eV": -0.9}}, "states_at_the_fermi_level_per_eV_per_atom": 0.5, "mean_states_per_eV_per_atom_in_ranges_from_the_fermi_level": {"−1.5 to 0 eV": 0.59, "−0.3 to 0 eV": 0.49, "0 to 0.3 eV": 0.47, "0 to 1.5 eV": 0.5}, "shares_at_the_fermi_level_percent": {"Hf 5d": 68, "In 5p": 21, "In 5s": 3, "Ag 4d": 1, "the rest": 7}, "states_at_the_fermi_level_per_eV_per_atom_of_its_element": {"Hf 5d": 0.84, "Ag 4d": 0.042, "In 5s": 0.033, "In 5p": 0.21}}, "ground_state": {"method": "r²SCAN", "program": "our DFT code", "energy_above_hull_meV_per_atom": 23, "magnetic_order": "none"}, "notes_on_the_results": {"notes": ["Within 1.5 eV of the Fermi level the density of states, per eV and atom and averaged over about 0.1 eV, is highest (0.89) at +1.40 eV. Within 1.5 eV of the Fermi level it is lowest (0.33) at +0.70 eV."]}, "run_times": {"this_property": ["Our DFT code, r²SCAN single point with density of states (10 atoms, 363 k-points, 1,323-point k-mesh for the density of states): 22 s on 16 vCPUs (AMD EPYC)."]}}